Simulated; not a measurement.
{"material": "amorphous Hf₆₄Al₃₆ oxynitride with 12% N", "family": "amorphous high-κ oxides", "design": {"base": "Al", "second": "Hf", "second_percent": 64, "third": null, "third_percent": 0, "fourth": null, "fourth_percent": 0, "nitrogen": 12}, "nominal_atomic_percent": {"Al": 13.25, "Hf": 23.56, "N": 7.58, "O": 55.61}, "method": "One cell of this glass, which learned potentials quenched from the melt and DFT then relaxed. One cell's values scatter about the glass's. Springs kept the hot anions from pairing. So fast a quench leaves more disorder than a real glass has, and the composition may really crystallise or unmix. VASP then calculated the cells in r²SCAN+rVV10 at one k-point, without spin. A cell counts as relaxed if no force is over 0.15 eV/Å. A learned potential proposes how the ions follow a strain or a field, and directions in which it slides are pinned. That can leave one cell's modulus a fifth too high. The moduli are Voigt's averages, an upper bound. Neighbours are counted within 1.32 times the cation's usual distance to its three nearest anions, and their means are over the cations. The mean bond length averages each kind of bond's median. The formation energy is from the elements' crystals and molecules, whose runs had their own cutoff and k-meshes, with no correction. The electrons' responses are plain r²SCAN's. The spectrum is of independent electrons on a finer mesh, with the empty bands raised by HSE06's shift. Tauc's line is fitted where α is 30,000 to 200,000 per cm, and no gap is given where it ends well below the cells' lowest transitions. The index is at 633 nm, from ε∞ in a finite field, with that spectrum's dispersion.", "check_against_measurements": {"summary": "Against measurements on dense films and bulk glasses of oxides and oxynitrides, this method's mean error, and its root-mean-square error in a change, were: density 1% low and 5% (45 cases); Young's modulus 18% low and 21% (29 cases); index 1% high and 3% (34 cases); dielectric constant κ 3% low and 37% (76 cases); Tauc gap 13% low and 23% (31 cases, and 1 with no value). Over amorphous materials of all sorts, they were 1% high and 2% for 50 bond lengths, and 1% high and 13% for 53 coordination numbers. No formation energy or thermal conductivity was compared.", "properties": {"density": {"bar": "met", "least_change_taken_as_resolved": "12%"}, "Young's modulus": {"bar": "missed, with an error in a change of 21% (23% among films), against a bar of 11% and 64% for predicting no change", "least_change_taken_as_resolved": "26%"}, "refractive index": {"bar": "missed, with an error in a change of 4.1% among films, against a bar of 3.5% and 19% for predicting no change", "least_change_taken_as_resolved": "7%"}, "dielectric constant κ": {"bar": "missed, with an error in a change of 37% (45% among films), against a bar of 15% and 90% for predicting no change", "least_change_taken_as_resolved": "57%"}, "Tauc gap": {"bar": "missed, with an error in a change of 23%, against a bar of 9% and 39% for predicting no change", "least_change_taken_as_resolved": "26%"}, "mean bond length": {"bar": "missed, with an error in a change of 2.7% among films, against a bar of 2% and 22% for predicting no change", "least_change_taken_as_resolved": "4%"}, "mean coordination number": {"bar": "missed, with an error in a change of 13% (15% among films), against a bar of 10% and 69% for predicting no change", "least_change_taken_as_resolved": "17%"}}}, "atoms_in_the_cell": {"Al": 12, "Hf": 24, "N": 8, "O": 54}, "density_g_per_cm3": 8.051, "youngs_modulus_gpa": 153.43, "mean_coordination": 5.806, "mean_bond_length_angstrom": 2.041, "formation_energy_ev_per_atom": -3.286, "bulk_modulus_gpa": 131.713, "shear_modulus_gpa": 58.747, "failures": [], "structure_from_the_learned_potential": {"cubic_cell_side_angstrom": 10.509, "positions_angstrom": {"Al": [[2.355, 8.945, 6.092], [6.586, 3.091, 8.788], [1.827, 1.258, 7.26], [7.636, 0.138, 7.179], [1.71, 3.398, 5.023], [9.189, 3.347, 10.448], [2.02, 9.329, 9.039], [6.411, 9.715, 9.695], [7.183, 2.815, 1.679], [4.694, 0.611, 6.064], [3.985, 3.059, 8.099], [3.42, 4.209, 0.363]], "Hf": [[9.892, 10.453, 9.201], [6.513, 0.304, 3.045], [0.215, 6.395, 6.167], [1.388, 1.654, 0.146], [8.438, 5.068, 3.637], [10.045, 6.929, 9.516], [5.029, 8.217, 7.335], [1.005, 4.175, 8.273], [7.584, 7.964, 4.597], [5.479, 5.997, 9.422], [10.182, 1.827, 3.022], [9.323, 2.633, 6.741], [7.812, 5.805, 6.914], [4.235, 10.196, 0.812], [3.903, 8.556, 3.652], [5.352, 5.393, 2.754], [2.749, 7.142, 1.233], [10.351, 8.624, 2.008], [10.158, 10.159, 5.364], [3.53, 5.483, 5.893], [3.815, 2.089, 3.079], [5.932, 3.339, 5.249], [0.178, 4.835, 1.73], [7.054, 7.759, 1.436]], "N": [[0.008, 2.706, 1.171], [5.871, 8.004, 9.207], [1.438, 0.564, 8.908], [1.566, 5.238, 5.301], [5.538, 1.441, 4.607], [7.023, 6.566, 3.147], [0.971, 2.747, 6.668], [8.887, 6.419, 5.197]], "O": [[5.493, 3.268, 7.199], [5.885, 10.168, 7.004], [2.937, 4.326, 7.534], [3.609, 3.395, 4.863], [6.128, 5.967, 0.858], [3.724, 6.495, 3.058], [7.9, 10.087, 8.893], [7.491, 2.704, 10.338], [5.696, 1.7, 1.845], [3.722, 9.854, 5.333], [3.031, 8.812, 7.734], [7.853, 3.948, 5.602], [8.891, 7.071, 7.915], [3.448, 7.518, 5.52], [0.323, 8.74, 8.847], [0.703, 8.282, 5.672], [5.932, 8.987, 3.911], [4.602, 6.242, 7.571], [3.599, 1.508, 7.238], [2.076, 5.071, 1.411], [7.053, 4.854, 8.605], [1.469, 0.016, 6.119], [6.505, 9.738, 1.035], [8.147, 1.512, 2.575], [0.995, 6.217, 8.123], [9.538, 1.621, 4.988], [2.265, 3.289, 9.771], [8.766, 7.837, 0.384], [9.548, 0.494, 7.229], [9.98, 2.515, 9.011], [0.799, 7.328, 0.619], [6.583, 7.372, 6.284], [4.212, 3.787, 1.934], [10.475, 10.353, 0.662], [10.174, 3.872, 3.585], [2.803, 8.986, 0.027], [5.064, 0.306, 9.66], [2.975, 1.334, 1.212], [1.942, 8.436, 2.712], [8.473, 4.218, 1.555], [3.673, 5.906, 10.303], [8.185, 9.671, 5.662], [4.564, 8.253, 1.617], [4.859, 3.578, 9.597], [10.141, 4.925, 10.11], [5.317, 5.25, 4.896], [0.016, 10.282, 3.385], [1.754, 2.206, 3.629], [4.209, 10.504, 2.865], [8.396, 8.862, 2.826], [7.53, 1.952, 7.596], [9.869, 6.424, 2.626], [6.661, 3.794, 3.214], [9.678, 4.623, 7.231]]}}, "structure_relaxed_by_dft": {"cubic_cell_side_angstrom": 10.482, "positions_angstrom": {"Al": [[2.341, 8.926, 6.078], [6.579, 3.068, 8.766], [1.842, 1.255, 7.247], [7.62, 0.13, 7.144], [1.708, 3.387, 5.002], [9.166, 3.344, 10.425], [1.972, 9.294, 9.024], [6.404, 9.689, 9.661], [7.156, 2.794, 1.67], [4.689, 0.595, 6.059], [3.97, 3.055, 8.111], [3.411, 4.205, 0.368]], "Hf": [[9.838, 0.059, 9.194], [6.52, 0.274, 3.029], [0.181, 6.394, 6.17], [1.401, 1.664, 0.138], [8.419, 5.034, 3.628], [9.988, 6.948, 9.478], [5.004, 8.187, 7.346], [1.018, 4.2, 8.231], [7.568, 7.943, 4.58], [5.478, 5.945, 9.417], [10.171, 1.811, 2.987], [9.312, 2.634, 6.707], [7.735, 5.784, 6.883], [4.226, 10.168, 0.793], [3.886, 8.537, 3.645], [5.333, 5.353, 2.776], [2.736, 7.117, 1.232], [10.299, 8.594, 2.005], [10.141, 10.141, 5.349], [3.534, 5.468, 5.88], [3.825, 2.063, 3.066], [5.932, 3.306, 5.256], [0.167, 4.879, 1.689], [6.975, 7.733, 1.436]], "N": [[0.03, 2.733, 1.155], [5.868, 7.963, 9.213], [1.454, 0.567, 8.888], [1.548, 5.216, 5.339], [5.528, 1.416, 4.601], [7.002, 6.537, 3.139], [0.976, 2.741, 6.66], [8.841, 6.391, 5.183]], "O": [[5.48, 3.271, 7.203], [5.873, 10.115, 6.996], [2.95, 4.331, 7.521], [3.627, 3.41, 4.826], [6.085, 5.925, 0.879], [3.718, 6.475, 3.063], [7.888, 10.042, 8.85], [7.477, 2.669, 10.309], [5.681, 1.683, 1.843], [3.706, 9.832, 5.31], [3.002, 8.778, 7.725], [7.849, 3.935, 5.588], [8.874, 7.039, 7.84], [3.434, 7.497, 5.521], [0.267, 8.763, 8.861], [0.691, 8.276, 5.662], [5.907, 8.936, 3.875], [4.639, 6.203, 7.554], [3.608, 1.513, 7.221], [2.079, 5.038, 1.413], [7.076, 4.822, 8.607], [1.477, 0.033, 6.095], [6.469, 9.731, 1.023], [8.135, 1.502, 2.553], [0.994, 6.241, 8.115], [9.549, 1.644, 4.955], [2.293, 3.28, 9.72], [8.709, 7.794, 0.396], [9.523, 0.488, 7.19], [9.957, 2.442, 9.017], [0.777, 7.254, 0.629], [6.561, 7.383, 6.261], [4.208, 3.77, 1.924], [10.432, 10.35, 0.676], [10.161, 3.876, 3.542], [2.778, 8.943, 0.028], [5.056, 0.313, 9.61], [2.987, 1.337, 1.205], [1.931, 8.42, 2.696], [8.442, 4.217, 1.533], [3.655, 5.896, 10.271], [8.14, 9.695, 5.599], [4.558, 8.221, 1.607], [4.865, 3.6, 9.591], [10.109, 4.912, 10.045], [5.347, 5.236, 4.919], [0.013, 10.239, 3.372], [1.759, 2.178, 3.625], [4.205, 10.462, 2.842], [8.334, 8.876, 2.807], [7.511, 1.939, 7.557], [9.831, 6.449, 2.646], [6.643, 3.757, 3.217], [9.661, 4.612, 7.209]]}}, "run_times": ["melt and quench on the learned potential PET-MAD-S 1.6 (with VASP's single points, to correct its pressure), 6 runs (98 to 103 atoms): 4,922 to 8,462 s each on 4 vCPUs (AMD EPYC).", "r²SCAN+rVV10 relaxation in VASP, 6 runs (98 to 103 atoms): 516 to 900 s each on 16 vCPUs (AMD EPYC, Intel Xeon).", "r²SCAN response to a field in VASP, 4 runs (98 to 103 atoms): 1,099 to 1,693 s each on 16 vCPUs (AMD EPYC).", "r²SCAN+rVV10 force constants in VASP, 4 runs (98 to 103 atoms): 774 to 934 s each on 16 vCPUs (AMD EPYC).", "r²SCAN+rVV10 elastic constants in VASP, 6 runs (98 to 103 atoms): 1,136 to 2,426 s each on 16 vCPUs (AMD EPYC, Intel Xeon).", "HSE06 levels in VASP, 4 runs (98 to 103 atoms): 194 to 375 s each on 16 vCPUs (AMD EPYC).", "r²SCAN optical spectrum in VASP, 4 runs (98 to 103 atoms): 675 to 806 s each on 16 vCPUs (AMD EPYC)."]}